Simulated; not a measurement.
{"formula": "BaSrGa4O8", "space_group": "Imm2", "property": "effective masses", "method": {"name": "r²SCAN without spin–orbit coupling or phonons, as the bare bands' conductivity masses, averaged over each edge's carriers at 300 K", "program": "The DFT code and BoltzTraP2 26.3.1", "known_error": "We have no test on bands as narrow as its holes', whose masses depend strongly on the functional, and whose real carriers often hop as small polarons, while in our tests the electrons' masses of 12 semiconductors were 8% off HSE06's."}, "notes": ["A carrier's mass is the harmonic mean over directions.", "The distance to the next band is the least at one k-point, among the states within 0.1 eV of the edge.", "The remaining notes are on the crystal's structure and ground state.", "The gap in r²SCAN is typically 20 to 30% too narrow, by our tests."], "values": {"electron_mass_mₑ": 0.38, "electron_masses_by_direction_mₑ": {"along c": 0.35, "along b": 0.37, "along a": 0.42}, "electron_density_of_states_mass_mₑ": 0.37, "effective_density_of_conduction_states_at_300_K_per_cm3": 5.7e+18, "conduction_bottom_at": "Γ", "distance_to_the_next_conduction_band_eV": 3.0, "hole_mass_mₑ": 5.9, "hole_masses_by_direction_mₑ": {"along a": 3.7, "along c": 6.8, "along b": 11}, "hole_density_of_states_mass_mₑ": 8.1, "effective_density_of_valence_states_at_300_K_per_cm3": 5.8e+20, "valence_top_at": "Γ", "distance_to_the_next_valence_band_eV": 0.0}, "structure": {"cell": {"a": 8.446, "b": 9.281, "c": 5.239}, "sites": [["Ba", "2a", 0, 0, 0], ["Sr", "2b", 0, 0.5, 0.4354], ["Ga", "8e", 0.2068, 0.3324, 0.9613], ["O", "4c", 0.2026, 0, 0.5822], ["O", "4d", 0, 0.3223, 0.0701], ["O", "8e", 0.2131, 0.3319, 0.6098]], "relaxed_in": "r²SCAN", "starting_structure": "a calculated one, made by putting other elements into a structure from the Materials Project or the Crystallography Open Database and relaxing it with the learned potential PET-OMat"}, "ground_state": {"method": "r²SCAN", "program": "dft", "energy_above_hull_meV_per_atom": 0, "magnetic_order": "none"}, "run_times": {"this_property": ["r²SCAN single point with band energies, 3 runs (14 atoms, 45 k-points): from 11 s (bands at 1 k-point) to 26 s (bands at 54 k-points) on 4 vCPUs (AMD EPYC), summing to 56 s.", "r²SCAN single point with band energies, 4 runs (14 atoms, 45 k-points): from 17 s to 31 s (both of those: bands at 320 k-points) on 16 vCPUs (AMD EPYC), summing to 90 s.", "BoltzTraP2, band interpolation and Boltzmann transport (14 atoms, 8 bands, 455 irreducible k-points): 29 s on 4 vCPUs (AMD EPYC).", "Together these used 30 vCPU-minutes."]}}